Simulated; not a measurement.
{"formula": "LaCo2In", "space_group": "Pmma", "property": "orbital make-up of the electronic states", "method": {"name": "r²SCAN, with Löwdin's projections of the states", "program": "our DFT code", "known_error": "In our tests on 61 crystals, our DFT code and VASP agreed within 0.05 eV on a centre and 1 point on a share nine times in ten, but another choice of orbitals often changes a share by 10 to 60% of itself, and typically moves a centre by 0.1 eV, or by 0.3 for an early metal's d and 0.7 for a metal's p."}, "notes": ["Our DFT code projects the states on free atoms' orbitals, made orthogonal by Löwdin's method, and our own script averages over energy, so counts and shares are approximate.", "A shell's centre is the mean energy of the middle 80% of its filled states, over all its element's atoms, and its marks are the means around their 10% and 90% points. Its count includes its share of the bonds, so a formally empty shell has one too.", "Energies are from the Fermi level, and states are counted down to −12 eV, or −17 for La 5d, In 5s and In 5p. A shell may have gaps between its marks, so its centre is a mean and needn't be a level. Weight in a distant band can pull a mark far out, and the centre too.", "Densities of states are of both spins, and are converged to about 5%, except beside narrow peaks and in dips. Those at the Fermi level are averaged over about 0.1 eV, so beside a steep edge they take in its tail.", "The rest of the states lies in shells that aren't named, such as most elements' outer s, or in no orbital, as between the atoms. Most metals' empty p shells aren't projected on, so their neighbours' counts and shares take in part of that weight.", "The d shell of La is wide enough to take in part of the neighbours' states, so its weight in the filled states and at the Fermi level can be too high.", "The f shell of La is empty in the free atom, so its count is mixed in from other states, and its weight in the filled states and at the Fermi level depends much on the projection.", "These states are calculated without spin–orbit coupling, which would split In 5p.", "The remaining notes are on the crystal's structure and ground state.", "r²SCAN puts the magnetic metals Cr, Fe and Co too low in energy beside many of their compounds, so one that has been made can seem unstable, most of all where that element is among its competing phases.", "r²SCAN can give a metal moments that are too large, or that the real one lacks, and can choose the wrong order."], "caution": "The crystal's structure or ground state is in some doubt; see the notes after the results.", "structure": {"cell": {"a": 5.301, "b": 3.989, "c": 7.625}, "sites": [["La", "2e", 0.25, 0, 0.2997], ["Co", "2b", 0, 0.5, 0], ["Co", "2e", 0.25, 0, 0.937], ["In", "2f", 0.25, 0.5, 0.6795]], "relaxed_in": "r²SCAN", "starting_structure": "a calculated one from the Alexandria database"}, "values": {"filled_shells": {"La 5d": {"electrons_per_atom": 2.4, "centre_eV": -2.3, "lower_mark_eV": -5.6, "upper_mark_eV": -0.4}, "La 4f": {"electrons_per_atom": 0.2, "centre_eV": -1.57, "lower_mark_eV": -3.9, "upper_mark_eV": -0.2}, "Co 3d": {"electrons_per_atom": 7.7, "centre_eV": -2.7, "lower_mark_eV": -4.3, "upper_mark_eV": -1.1}, "In 5s": {"electrons_per_atom": 1.2, "centre_eV": -5.79, "lower_mark_eV": -7.3, "upper_mark_eV": -2.6}, "In 5p": {"electrons_per_atom": 2.2, "centre_eV": -2.19, "lower_mark_eV": -5.2, "upper_mark_eV": -0.4}}, "states_at_the_fermi_level_per_eV_per_atom": 0.71, "mean_states_per_eV_per_atom_in_ranges_from_the_fermi_level": {"−1.5 to 0 eV": 0.76, "−0.3 to 0 eV": 0.67, "0 to 0.3 eV": 0.88, "0 to 1.5 eV": 1.02}, "shares_at_the_fermi_level_percent": {"Co 3d": 40, "La 5d": 30, "In 5p": 17, "La 4f": 3, "In 5s": 2, "the rest": 8}, "states_at_the_fermi_level_per_eV_per_atom_of_its_element": {"La 5d": 0.85, "La 4f": 0.087, "Co 3d": 0.57, "In 5s": 0.058, "In 5p": 0.49}}, "ground_state": {"method": "r²SCAN", "program": "our DFT code", "energy_above_hull_meV_per_atom": 109, "magnetic_order": "antiferromagnetic", "kind_of_order_is_decided_in_this_method": false}, "notes_on_the_results": {"notes": ["Within 1.5 eV of the Fermi level the density of states, per eV and atom and averaged over about 0.1 eV, is highest (1.26) at +0.70 eV. Within 1.5 eV of the Fermi level it is lowest (0.65) at −0.15 eV.", "The remaining notes are on the crystal's structure and ground state.", "The magnetic order is undecided, since the lowest states are too close to rank with confidence."]}, "run_times": {"this_property": ["Our DFT code, r²SCAN single point with density of states (16 atoms, 189 k-points, 1,105-point k-mesh for the density of states, spin-polarised): 1.7 min on 16 vCPUs (Intel Xeon)."]}}